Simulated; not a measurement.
{"material": "PdSn on SiGe(001)", "family": "metallic compounds on silicon and germanium", "design": {"semiconductor": "SiGe", "face": "(001)", "contact": "PdSn"}, "name": "PdSn on SiGe(001)", "semiconductor": "SiGe", "semiconductor_face": "(001)", "contact": "PdSn", "contact_structure": "relaxed from COD 9008938", "contact_space_group": "Pnma", "spin": "none, so any magnetic order is left out", "terminating_element": null, "segregated_element": null, "method": "Periodic cells of alternating semiconductor and contact, each with two interfaces and its own orientation of the contact, which takes the strain. The learned potential PET-MAD chose each cell's endings and arrangement. Our DFT code then relaxed all but the semiconductor's middle in r²SCAN (PAW, 480 eV). A barrier joins r²SCAN's Fermi level to the bulk's HSE06 band edges through the electrostatic potential in that middle, with spin–orbit coupling in the valence edge. It and the interface energy are means of the cell's two interfaces. The interface energy is against the bulk semiconductor and the strained contact, whose strain energy is the learned potential's, at the chemical potentials given, which are in the middle of any range that is left free, and against the pure element for any added atoms. That with no reservoir has each cell at the potentials that favour it least, of those that the two crystals allow. A relaxation has settled once its forces are under 0.12 eV/Å and the next step promises under 0.03 eV, or once they are under 0.35 eV/Å and two steps have gained under 0.03 eV.", "check_against_measurements": {"summary": "This method failed its comparison with measurements on such contacts. Against published barriers of 12 compound contacts on Si and Ge, half of them sputtered nitrides and most with one reading, it was 0.30 eV off (root mean square). The difference between two contacts was 0.36 eV off, which is worse than the 0.26 eV of predicting none, and had the right sign in only 7 of 18 pairs that differ by 0.2 eV or more. Three of the nitrides, including the worst miss, had an amorphous layer at the interface, which the calculation lacks, but it fails without them too. SiGe and interface energies are unchecked. So these values are this method's, and aren't known to be a real contact's.", "properties": {}}, "notes": ["every interface is clean and at 0 K; the search lets the outer 3 to 4 Å of each crystal mix, which for a reactive metal can take up most or all of the contact, as that may be only 11 Å thick", "the search is short and can miss the lowest arrangement, and the barriers have no image lowering or band bending", "the k-mesh is shifted to leave out the zone's centre, so states at a band's very edge aren't sampled; a negative barrier means that the Fermi level lies in the band, and its size is rough", "VASP supplied the band edges' small steps from the k-mesh to the true extrema, and the spin–orbit shift", "SiGe is an ordered crystal, which stands for the alloy with equal parts"], "electron_barrier_eV": 0.76, "hole_barrier_eV": 0.28, "hse06_band_gap_eV": 1.03, "interface_energy_J_per_m2": 0.73, "interface_energy_with_no_reservoir_J_per_m2": 0.97, "values_are": "means over the cells", "cells_without_a_result": 0, "barrier_standard_error_eV": 0.08, "barrier_standard_error_is": "from the 0.14 eV by which such a contact's cells usually scatter", "chemical_potentials_against_the_elements_eV": {"Si": 0.01, "Ge": 0.01, "Pd": -0.57, "Sn": -0.57}, "cells": [{"contact_face": "(011)", "contact_strains_percent": [3.8, -4.1], "area_angstrom2": 92.2, "formula": "Ge55Pd32Si54Sn25", "electron_barrier_eV": 0.74, "hole_barrier_eV": 0.3, "interface_energy_J_per_m2": 0.61, "k_mesh": [4, 2, 1], "largest_force_eV_per_angstrom": 0.058, "relaxation_settled": true, "thickest_mixed_layer_angstrom": 0.2, "contact_atoms": 57, "contact_atoms_over_3.6_angstrom_from_the_semiconductors": 35, "structure_from_the_learned_potential": {"lattice_angstrom": [[7.841, 0.0, 0.0], [0.0, 11.762, 0.0], [1.8, -0.032, 37.335]], "species": ["Sn", "Sn", "Sn", "Sn", "Pd", "Pd", "Pd", "Pd", "Pd", "Pd", "Pd", "Pd", "Ge", "Sn", "Ge", "Ge", "Ge", "Ge", "Ge", "Ge", "Si", "Si", "Si", "Si", "Si", "Si", "Ge", "Ge", "Ge", "Ge", "Ge", "Ge", "Si", "Si", "Si", "Si", "Si", "Si", "Ge", "Ge", "Ge", "Ge", "Ge", "Ge", "Si", "Si", "Si", "Si", "Si", "Si", "Ge", "Ge", "Ge", "Ge", "Ge", "Ge", "Si", "Si", "Si", "Si", "Si", "Si", "Ge", "Ge", "Ge", "Ge", "Ge", "Ge", "Si", "Si", "Si", "Si", "Si", "Si", "Ge", "Ge", "Ge", "Ge", "Ge", "Ge", "Si", "Si", "Si", "Si", "Si", "Si", "Ge", "Ge", "Ge", "Ge", "Ge", "Ge", "Si", "Si", "Si", "Si", "Si", "Si", "Ge", "Ge", "Ge", "Ge", "Ge", "Ge", "Si", "Si", "Si", "Si", "Si", "Si", "Ge", "Ge", "Ge", "Ge", "Ge", "Ge", "Si", "Si", "Si", "Si", "Si", "Si", "Pd", "Pd", "Pd", "Pd", "Pd", "Pd", "Pd", "Pd", "Sn", "Sn", "Sn", "Sn", "Sn", "Sn", "Sn", "Sn", "Pd", "Pd", "Pd", "Pd", "Pd", "Pd", "Pd", "Pd", "Sn", "Sn", "Sn", "Sn", "Sn", "Sn", "Sn", "Sn", "Pd", "Pd", "Pd", "Pd", "Pd", "Pd", "Pd", "Pd", "Sn", "Sn", "Sn", "Sn"], "cartesian_positions_angstrom": [[0.021, 0.822, -16.439], [7.848, 6.435, -16.319], [3.937, 1.383, -16.339], [3.945, 7.142, -16.402], [2.202, 11.26, -15.528], [6.239, 8.409, -15.481], [2.253, 5.428, -15.191], [6.124, 2.457, -15.172], [5.69, 11.304, -15.281], [1.601, 8.378, -15.284], [1.776, 2.396, -14.964], [5.668, 5.475, -14.962], [7.861, 10.176, -14.552], [3.925, 9.527, -14.301], [1.95, 0.615, -13.257], [5.899, 7.241, -13.245], [1.962, 7.054, -13.195], [1.958, 4.058, -13.119], [5.872, 0.841, -13.17], [5.877, 3.83, -13.102], [7.83, 0.106, -11.94], [3.924, 7.748, -11.919], [3.907, 0.181, -11.887], [7.848, 7.676, -11.884], [3.911, 3.928, -11.728], [7.841, 3.937, -11.731], [7.845, 9.792, -10.613], [3.923, 9.829, -10.593], [0.03, 1.958, -10.371], [3.944, 5.89, -10.352], [7.823, 5.868, -10.316], [3.894, 1.99, -10.316], [1.957, 9.817, -9.15], [5.889, 9.801, -9.152], [5.895, 1.964, -9.0], [1.97, 5.887, -8.986], [1.947, 1.97, -8.951], [5.873, 5.883, -8.951], [5.885, 11.73, -7.671], [1.963, 7.886, -7.667], [5.879, 7.887, -7.65], [1.958, 11.728, -7.648], [5.881, 3.911, -7.592], [1.96, 3.935, -7.586], [3.926, -0.015, -6.259], [3.922, 3.919, -6.218], [3.917, 7.86, -6.255], [-0.005, -0.015, -6.255], [-0.002, 3.924, -6.217], [0.004, 7.859, -6.258], [3.921, 1.96, -4.852], [3.921, 5.881, -4.852], [3.921, 9.802, -4.852], [0.0, 1.96, -4.852], [0.0, 5.881, -4.852], [0.0, 9.802, -4.852], [5.881, 9.802, -3.465], [5.881, 1.96, -3.465], [5.881, 5.881, -3.465], [1.96, 9.802, -3.465], [1.96, 1.96, -3.465], [1.96, 5.881, -3.465], [5.881, 0.0, -2.079], [5.881, 3.921, -2.079], [5.881, 7.841, -2.079], [1.96, 0.0, -2.079], [1.96, 3.921, -2.079], [1.96, 7.841, -2.079], [0.0, 7.841, -0.693], [0.0, 0.0, -0.693], [0.0, 3.921, -0.693], [3.921, 7.841, -0.693], [3.921, 0.0, -0.693], [3.921, 3.921, -0.693], [0.0, 9.802, 0.693], [0.0, 1.96, 0.693], [0.0, 5.881, 0.693], [3.921, 9.802, 0.693], [3.921, 1.96, 0.693], [3.921, 5.881, 0.693], [1.96, 5.881, 2.079], [1.96, 9.802, 2.079], [1.96, 1.96, 2.079], [5.881, 5.881, 2.079], [5.881, 9.802, 2.079], [5.881, 1.96, 2.079], [1.96, 7.841, 3.465], [1.96, 0.0, 3.465], [1.96, 3.921, 3.465], [5.881, 7.841, 3.465], [5.881, 0.0, 3.465], [5.881, 3.921, 3.465], [3.921, 3.921, 4.852], [3.921, 7.841, 4.852], [3.921, 0.0, 4.852], [7.841, 3.921, 4.852], [7.841, 7.841, 4.852], [7.841, 0.0, 4.852], [3.917, 5.886, 6.182], [3.932, 9.807, 6.303], [3.913, 1.95, 6.248], [7.835, 5.888, 6.248], [7.854, 9.794, 6.303], [7.837, 1.952, 6.183], [5.826, 5.898, 7.594], [1.904, 1.936, 7.596], [2.001, 5.88, 7.593], [5.92, 1.954, 7.594], [5.894, 9.799, 7.752], [1.974, 9.8, 7.755], [1.977, 3.904, 8.923], [5.899, 3.929, 8.922], [5.932, 0.071, 9.078], [2.013, 7.76, 9.077], [5.752, 7.776, 9.095], [1.83, 0.056, 9.099], [3.934, 3.441, 10.211], [0.013, 4.39, 10.214], [7.798, 6.987, 10.239], [3.878, 0.848, 10.241], [3.851, 7.31, 10.754], [7.772, 0.523, 10.757], [5.548, 11.4, 11.616], [1.626, 8.191, 11.617], [4.736, 5.259, 11.646], [0.817, 2.574, 11.648], [6.035, 8.073, 11.675], [2.118, 11.526, 11.681], [0.048, 5.656, 12.266], [3.979, 2.181, 12.266], [7.714, 10.033, 12.708], [3.791, 9.561, 12.712], [2.533, 4.412, 12.913], [6.458, 3.428, 12.925], [5.5, 6.606, 13.965], [1.575, 1.24, 13.969], [5.467, 0.575, 14.123], [1.539, 7.258, 14.127], [3.87, 8.382, 15.168], [3.754, 2.51, 15.089], [7.794, 11.208, 15.162], [7.66, 5.327, 15.093], [3.239, 5.456, 15.314], [3.233, 11.31, 15.402], [7.158, 8.277, 15.426], [7.149, 2.383, 15.33], [1.592, 9.449, 16.417], [1.54, 3.633, 16.368], [5.51, 10.141, 16.404], [5.455, 4.218, 16.394], [7.569, 6.504, 17.506], [7.547, 0.749, 17.52], [3.631, 7.066, 17.524], [3.643, 1.324, 17.487], [5.877, 8.334, 18.439], [5.866, 2.538, 18.524], [1.957, 11.261, 18.434], [1.952, 5.281, 18.53], [5.344, 5.4, 18.875], [5.289, 11.379, 18.847], [1.381, 8.2, 18.874], [1.411, 2.447, 18.824], [3.635, 9.495, 19.662], [3.636, 3.674, 20.003], [7.557, 10.087, 19.674], [7.537, 4.132, 20.01]]}, "structure_relaxed_in_r2scan": {"lattice_angstrom": [[7.841, 0.0, 0.0], [0.0, 11.762, 0.0], [1.784, -0.024, 37.269]], "species": ["Sn", "Sn", "Sn", "Sn", "Pd", "Pd", "Pd", "Pd", "Pd", "Pd", "Pd", "Pd", "Ge", "Sn", "Ge", "Ge", "Ge", "Ge", "Ge", "Ge", "Si", "Si", "Si", "Si", "Si", "Si", "Ge", "Ge", "Ge", "Ge", "Ge", "Ge", "Si", "Si", "Si", "Si", "Si", "Si", "Ge", "Ge", "Ge", "Ge", "Ge", "Ge", "Si", "Si", "Si", "Si", "Si", "Si", "Ge", "Ge", "Ge", "Ge", "Ge", "Ge", "Si", "Si", "Si", "Si", "Si", "Si", "Ge", "Ge", "Ge", "Ge", "Ge", "Ge", "Si", "Si", "Si", "Si", "Si", "Si", "Ge", "Ge", "Ge", "Ge", "Ge", "Ge", "Si", "Si", "Si", "Si", "Si", "Si", "Ge", "Ge", "Ge", "Ge", "Ge", "Ge", "Si", "Si", "Si", "Si", "Si", "Si", "Ge", "Ge", "Ge", "Ge", "Ge", "Ge", "Si", "Si", "Si", "Si", "Si", "Si", "Ge", "Ge", "Ge", "Ge", "Ge", "Ge", "Si", "Si", "Si", "Si", "Si", "Si", "Pd", "Pd", "Pd", "Pd", "Pd", "Pd", "Pd", "Pd", "Sn", "Sn", "Sn", "Sn", "Sn", "Sn", "Sn", "Sn", "Pd", "Pd", "Pd", "Pd", "Pd", "Pd", "Pd", "Pd", "Sn", "Sn", "Sn", "Sn", "Sn", "Sn", "Sn", "Sn", "Pd", "Pd", "Pd", "Pd", "Pd", "Pd", "Pd", "Pd", "Sn", "Sn", "Sn", "Sn"], "cartesian_positions_angstrom": [[-0.049, 0.867, -16.478], [7.806, 6.361, -16.252], [3.886, 1.464, -16.293], [3.875, 7.104, -16.454], [2.136, 11.304, -15.534], [6.194, 8.383, -15.495], [2.163, 5.469, -14.997], [6.023, 2.394, -14.965], [5.601, 11.303, -15.455], [1.514, 8.391, -15.406], [1.76, 2.384, -14.963], [5.628, 5.484, -14.977], [7.778, 10.18, -14.608], [3.859, 9.523, -14.422], [1.959, 0.625, -13.245], [5.883, 7.222, -13.243], [1.967, 7.184, -13.222], [1.967, 3.94, -13.072], [5.889, 0.655, -13.215], [5.886, 3.954, -13.068], [7.848, 0.089, -11.926], [3.926, 7.739, -11.903], [3.92, 0.151, -11.887], [7.844, 7.688, -11.889], [3.926, 3.916, -11.707], [7.849, 3.946, -11.708], [7.849, 9.786, -10.605], [3.925, 9.815, -10.586], [0.007, 1.956, -10.373], [3.926, 5.881, -10.345], [7.844, 5.884, -10.313], [3.921, 1.967, -10.319], [1.961, 9.805, -9.143], [5.89, 9.801, -9.146], [5.899, 1.964, -8.979], [1.973, 5.882, -8.965], [1.951, 1.969, -8.973], [5.877, 5.877, -8.963], [5.891, 11.727, -7.664], [1.966, 7.881, -7.657], [5.882, 7.879, -7.658], [1.958, 11.73, -7.661], [5.886, 3.917, -7.592], [1.962, 3.922, -7.591], [3.925, -0.016, -6.262], [3.924, 3.918, -6.221], [3.924, 7.86, -6.254], [0.003, -0.016, -6.254], [0.003, 3.922, -6.218], [0.002, 7.858, -6.257], [3.921, 1.96, -4.852], [3.921, 5.881, -4.852], [3.921, 9.802, -4.852], [0.0, 1.96, -4.852], [0.0, 5.881, -4.852], [0.0, 9.802, -4.852], [5.881, 9.802, -3.465], [5.881, 1.96, -3.465], [5.881, 5.881, -3.465], [1.96, 9.802, -3.465], [1.96, 1.96, -3.465], [1.96, 5.881, -3.465], [5.881, 0.0, -2.079], [5.881, 3.921, -2.079], [5.881, 7.841, -2.079], [1.96, 0.0, -2.079], [1.96, 3.921, -2.079], [1.96, 7.841, -2.079], [0.0, 7.841, -0.693], [0.0, 0.0, -0.693], [0.0, 3.921, -0.693], [3.921, 7.841, -0.693], [3.921, 0.0, -0.693], [3.921, 3.921, -0.693], [0.0, 9.802, 0.693], [0.0, 1.96, 0.693], [0.0, 5.881, 0.693], [3.921, 9.802, 0.693], [3.921, 1.96, 0.693], [3.921, 5.881, 0.693], [1.96, 5.881, 2.079], [1.96, 9.802, 2.079], [1.96, 1.96, 2.079], [5.881, 5.881, 2.079], [5.881, 9.802, 2.079], [5.881, 1.96, 2.079], [1.96, 7.841, 3.465], [1.96, 0.0, 3.465], [1.96, 3.921, 3.465], [5.881, 7.841, 3.465], [5.881, 0.0, 3.465], [5.881, 3.921, 3.465], [3.921, 3.921, 4.852], [3.921, 7.841, 4.852], [3.921, 0.0, 4.852], [7.841, 3.921, 4.852], [7.841, 7.841, 4.852], [7.841, 0.0, 4.852], [3.914, 5.894, 6.217], [3.911, 9.807, 6.268], [3.908, 1.946, 6.252], [7.828, 5.895, 6.252], [7.832, 9.796, 6.268], [7.835, 1.946, 6.217], [5.845, 5.898, 7.624], [1.925, 1.943, 7.624], [1.973, 5.886, 7.615], [5.893, 1.954, 7.616], [5.869, 9.799, 7.682], [1.948, 9.806, 7.684], [1.979, 3.92, 8.954], [5.899, 3.921, 8.952], [5.826, 0.017, 9.067], [1.908, 7.823, 9.065], [5.727, 7.837, 9.075], [1.807, 0.006, 9.078], [3.941, 3.735, 10.306], [0.017, 4.11, 10.304], [7.726, 7.311, 10.377], [3.803, 0.525, 10.386], [3.828, 7.37, 10.643], [7.752, 0.471, 10.642], [5.669, 11.272, 11.596], [1.743, 8.329, 11.596], [4.564, 5.46, 11.807], [0.65, 2.382, 11.796], [5.845, 8.205, 11.742], [1.923, 11.405, 11.762], [-0.046, 5.701, 12.074], [3.882, 2.143, 12.076], [7.699, 9.896, 12.835], [3.779, 9.702, 12.834], [2.339, 4.352, 12.874], [6.267, 3.497, 12.883], [5.647, 6.659, 14.002], [1.722, 1.211, 14.012], [5.628, 0.618, 14.062], [1.7, 7.225, 14.063], [3.976, 8.359, 15.282], [3.917, 2.503, 14.993], [7.905, 11.238, 15.268], [7.818, 5.353, 14.993], [3.432, 5.414, 15.098], [3.384, 11.259, 15.299], [7.311, 8.339, 15.324], [7.337, 2.441, 15.123], [1.719, 9.404, 16.43], [1.698, 3.676, 16.27], [5.636, 10.196, 16.407], [5.613, 4.199, 16.291], [7.637, 6.603, 17.414], [7.542, 1.025, 17.463], [3.62, 6.795, 17.471], [3.718, 1.232, 17.39], [5.714, 8.277, 18.286], [5.707, 2.6, 18.526], [1.805, 11.336, 18.285], [1.784, 5.229, 18.554], [5.576, 5.373, 18.773], [5.516, 11.46, 18.894], [1.601, 8.112, 18.928], [1.653, 2.474, 18.716], [3.659, 9.688, 19.534], [3.676, 3.85, 20.013], [7.589, 9.893, 19.525], [7.593, 3.953, 20.02]]}}, {"contact_face": "(001)", "contact_strains_percent": [-0.2, -4.1], "area_angstrom2": 92.2, "formula": "Ge54Pd40Si59Sn34", "electron_barrier_eV": 0.79, "hole_barrier_eV": 0.24, "interface_energy_J_per_m2": 0.66, "k_mesh": [4, 2, 1], "largest_force_eV_per_angstrom": 0.081, "relaxation_settled": true, "thickest_mixed_layer_angstrom": 0.6, "contact_atoms": 74, "contact_atoms_over_3.6_angstrom_from_the_semiconductors": 51, "structure_from_the_learned_potential": {"lattice_angstrom": [[7.841, 0.0, 0.0], [0.0, 11.762, 0.0], [1.957, -1.626, 41.669]], "species": ["Sn", "Sn", "Sn", "Sn", "Sn", "Sn", "Sn", "Sn", "Pd", "Pd", "Pd", "Pd", "Si", "Pd", "Pd", "Pd", "Pd", "Si", "Si", "Si", "Si", "Ge", "Ge", "Ge", "Ge", "Ge", "Ge", "Si", "Si", "Si", "Si", "Si", "Si", "Ge", "Ge", "Ge", "Ge", "Ge", "Ge", "Si", "Si", "Si", "Si", "Si", "Si", "Ge", "Ge", "Ge", "Ge", "Ge", "Ge", "Si", "Si", "Si", "Si", "Si", "Si", "Ge", "Ge", "Ge", "Ge", "Ge", "Ge", "Si", "Si", "Si", "Si", "Si", "Si", "Ge", "Ge", "Ge", "Ge", "Ge", "Ge", "Si", "Si", "Si", "Si", "Si", "Si", "Ge", "Ge", "Ge", "Ge", "Ge", "Ge", "Si", "Si", "Si", "Si", "Si", "Si", "Ge", "Ge", "Ge", "Ge", "Ge", "Ge", "Si", "Si", "Si", "Si", "Si", "Si", "Ge", "Ge", "Ge", "Ge", "Ge", "Ge", "Si", "Si", "Si", "Si", "Si", "Si", "Ge", "Ge", "Ge", "Ge", "Ge", "Ge", "Si", "Si", "Si", "Si", "Si", "Si", "Sn", "Sn", "Pd", "Pd", "Pd", "Pd", "Pd", "Pd", "Pd", "Pd", "Sn", "Sn", "Sn", "Sn", "Sn", "Sn", "Sn", "Sn", "Pd", "Pd", "Pd", "Pd", "Pd", "Pd", "Pd", "Pd", "Sn", "Sn", "Sn", "Sn", "Sn", "Sn", "Sn", "Sn", "Pd", "Pd", "Pd", "Pd", "Pd", "Pd", "Pd", "Pd", "Sn", "Sn", "Sn", "Sn", "Sn", "Sn", "Sn", "Sn", "Pd", "Pd", "Pd", "Pd", "Pd", "Pd", "Pd", "Pd"], "cartesian_positions_angstrom": [[3.915, 6.832, -15.242], [7.84, 6.832, -15.242], [7.78, 0.659, -15.226], [3.975, 0.656, -15.222], [1.957, 2.937, -14.241], [5.88, 3.046, -14.201], [5.882, 8.645, -13.758], [1.96, 9.358, -13.948], [3.873, 4.765, -13.568], [0.042, 4.767, -13.566], [7.502, 10.691, -13.221], [4.26, 10.688, -13.216], [1.96, 6.114, -13.043], [3.927, 1.947, -12.756], [7.831, 1.947, -12.757], [3.588, 7.756, -12.385], [0.336, 7.76, -12.38], [3.133, 0.027, -11.466], [0.786, 0.029, -11.468], [3.164, 3.931, -11.403], [0.759, 3.929, -11.4], [3.914, 9.583, -10.622], [7.848, 9.587, -10.623], [0.04, 6.066, -10.482], [3.882, 6.068, -10.483], [0.047, 1.939, -10.181], [3.87, 1.938, -10.182], [5.881, 9.77, -9.205], [1.96, 9.748, -9.148], [5.882, 5.909, -9.137], [1.961, 5.981, -9.013], [5.879, 1.951, -8.948], [1.959, 1.973, -8.79], [5.882, 7.858, -7.71], [5.881, 11.683, -7.672], [5.881, 3.974, -7.653], [1.961, 7.893, -7.605], [1.96, 11.661, -7.617], [1.961, 4.023, -7.574], [3.926, -0.029, -6.252], [3.932, 3.941, -6.232], [3.94, 7.852, -6.26], [-0.007, -0.029, -6.251], [-0.012, 3.941, -6.233], [-0.019, 7.852, -6.26], [3.921, 1.96, -4.852], [3.921, 5.881, -4.852], [3.921, 9.802, -4.852], [0.0, 1.96, -4.852], [0.0, 5.881, -4.852], [0.0, 9.802, -4.852], [5.881, 9.802, -3.465], [5.881, 1.96, -3.465], [5.881, 5.881, -3.465], [1.96, 9.802, -3.465], [1.96, 1.96, -3.465], [1.96, 5.881, -3.465], [5.881, 0.0, -2.079], [5.881, 3.921, -2.079], [5.881, 7.841, -2.079], [1.96, 0.0, -2.079], [1.96, 3.921, -2.079], [1.96, 7.841, -2.079], [0.0, 7.841, -0.693], [0.0, 0.0, -0.693], [0.0, 3.921, -0.693], [3.921, 7.841, -0.693], [3.921, 0.0, -0.693], [3.921, 3.921, -0.693], [0.0, 9.802, 0.693], [0.0, 1.96, 0.693], [0.0, 5.881, 0.693], [3.921, 9.802, 0.693], [3.921, 1.96, 0.693], [3.921, 5.881, 0.693], [1.96, 5.881, 2.079], [1.96, 9.802, 2.079], [1.96, 1.96, 2.079], [5.881, 5.881, 2.079], [5.881, 9.802, 2.079], [5.881, 1.96, 2.079], [1.96, 7.841, 3.465], [1.96, 0.0, 3.465], [1.96, 3.921, 3.465], [5.881, 7.841, 3.465], [5.881, 0.0, 3.465], [5.881, 3.921, 3.465], [3.921, 3.921, 4.852], [3.921, 7.841, 4.852], [3.921, 0.0, 4.852], [7.841, 3.921, 4.852], [7.841, 7.841, 4.852], [7.841, 0.0, 4.852], [3.921, 5.892, 6.282], [3.92, 9.772, 6.244], [3.92, 1.974, 6.212], [7.842, 5.892, 6.28], [7.841, 9.772, 6.242], [7.841, 1.974, 6.211], [1.959, 1.996, 7.579], [5.88, 1.996, 7.579], [1.958, 9.735, 7.636], [5.881, 9.735, 7.636], [1.959, 5.907, 7.705], [5.882, 5.907, 7.705], [5.879, 11.762, 8.869], [1.959, 11.762, 8.87], [5.881, 3.91, 9.044], [1.961, 3.91, 9.044], [1.963, 7.844, 9.185], [5.88, 7.843, 9.185], [3.918, 0.007, 10.201], [-0.002, 0.006, 10.2], [-0.0, 3.876, 10.446], [3.92, 3.874, 10.446], [0.0, 7.864, 10.65], [3.921, 7.866, 10.653], [3.92, 1.84, 11.707], [7.84, 1.841, 11.705], [7.842, 10.028, 11.819], [3.921, 10.03, 11.82], [0.0, 5.766, 11.978], [3.921, 5.766, 11.976], [1.957, 1.51, 13.061], [5.88, 1.51, 13.062], [1.959, 10.641, 13.128], [5.882, 10.641, 13.128], [1.961, 5.171, 13.371], [5.878, 5.171, 13.371], [7.837, 7.494, 14.413], [3.917, 7.488, 14.41], [1.968, 3.226, 14.752], [5.867, 3.226, 14.752], [1.96, 9.193, 15.063], [5.871, 9.193, 15.063], [1.945, 0.295, 15.157], [5.886, 0.295, 15.157], [1.957, 6.101, 15.662], [5.879, 6.101, 15.662], [7.836, 10.502, 16.336], [3.915, 10.518, 16.333], [7.838, 4.286, 16.264], [3.917, 4.296, 16.288], [1.962, 1.962, 17.303], [1.953, 8.036, 17.562], [5.866, 1.962, 17.303], [5.872, 8.036, 17.562], [3.912, 0.398, 18.39], [3.913, 6.21, 18.164], [7.832, 0.41, 18.371], [7.834, 6.198, 18.149], [3.912, 9.231, 19.002], [3.913, 3.228, 18.881], [7.832, 9.226, 18.996], [7.833, 3.236, 18.854], [1.943, 10.964, 19.763], [1.953, 4.968, 19.608], [5.881, 10.963, 19.764], [5.873, 4.969, 19.608], [3.914, 1.48, 20.934], [3.914, 7.296, 20.8], [7.834, 1.525, 20.915], [7.834, 7.272, 20.776], [1.978, 3.227, 21.638], [1.929, 9.046, 21.574], [5.847, 3.227, 21.638], [5.895, 9.045, 21.576], [1.923, 0.276, 22.377], [1.95, 6.126, 22.252], [5.907, 0.276, 22.378], [5.878, 6.126, 22.253], [3.913, 10.265, 22.952], [3.913, 4.441, 23.105], [7.834, 10.214, 23.082], [7.834, 4.391, 23.064], [1.96, 2.127, 24.286], [1.915, 7.972, 24.178], [5.867, 2.128, 24.286], [5.913, 7.973, 24.179], [3.916, 0.299, 24.911], [3.914, 6.324, 24.977], [7.834, 0.325, 24.928], [7.834, 6.243, 24.934], [3.911, 9.207, 25.507], [3.914, 3.367, 25.719], [7.835, 8.974, 25.839], [7.834, 3.374, 25.704]]}, "structure_relaxed_in_r2scan": {"lattice_angstrom": [[7.841, 0.0, 0.0], [0.0, 11.762, 0.0], [1.951, -1.608, 41.697]], "species": ["Sn", "Sn", "Sn", "Sn", "Sn", "Sn", "Sn", "Sn", "Pd", "Pd", "Pd", "Pd", "Si", "Pd", "Pd", "Pd", "Pd", "Si", "Si", "Si", "Si", "Ge", "Ge", "Ge", "Ge", "Ge", "Ge", "Si", "Si", "Si", "Si", "Si", "Si", "Ge", "Ge", "Ge", "Ge", "Ge", "Ge", "Si", "Si", "Si", "Si", "Si", "Si", "Ge", "Ge", "Ge", "Ge", "Ge", "Ge", "Si", "Si", "Si", "Si", "Si", "Si", "Ge", "Ge", "Ge", "Ge", "Ge", "Ge", "Si", "Si", "Si", "Si", "Si", "Si", "Ge", "Ge", "Ge", "Ge", "Ge", "Ge", "Si", "Si", "Si", "Si", "Si", "Si", "Ge", "Ge", "Ge", "Ge", "Ge", "Ge", "Si", "Si", "Si", "Si", "Si", "Si", "Ge", "Ge", "Ge", "Ge", "Ge", "Ge", "Si", "Si", "Si", "Si", "Si", "Si", "Ge", "Ge", "Ge", "Ge", "Ge", "Ge", "Si", "Si", "Si", "Si", "Si", "Si", "Ge", "Ge", "Ge", "Ge", "Ge", "Ge", "Si", "Si", "Si", "Si", "Si", "Si", "Sn", "Sn", "Pd", "Pd", "Pd", "Pd", "Pd", "Pd", "Pd", "Pd", "Sn", "Sn", "Sn", "Sn", "Sn", "Sn", "Sn", "Sn", "Pd", "Pd", "Pd", "Pd", "Pd", "Pd", "Pd", "Pd", "Sn", "Sn", "Sn", "Sn", "Sn", "Sn", "Sn", "Sn", "Pd", "Pd", "Pd", "Pd", "Pd", "Pd", "Pd", "Pd", "Sn", "Sn", "Sn", "Sn", "Sn", "Sn", "Sn", "Sn", "Pd", "Pd", "Pd", "Pd", "Pd", "Pd", "Pd", "Pd"], "cartesian_positions_angstrom": [[3.941, 6.806, -15.267], [7.821, 6.806, -15.266], [7.805, 0.592, -15.222], [3.957, 0.592, -15.222], [1.959, 2.986, -14.268], [5.88, 3.033, -14.115], [5.88, 8.635, -13.766], [1.959, 9.353, -13.937], [3.892, 4.79, -13.592], [0.026, 4.789, -13.591], [7.493, 10.686, -13.181], [4.266, 10.685, -13.182], [1.959, 6.083, -12.968], [3.854, 1.929, -12.781], [7.906, 1.929, -12.781], [3.602, 7.731, -12.383], [0.317, 7.732, -12.382], [3.132, 0.004, -11.443], [0.787, 0.004, -11.443], [3.166, 3.939, -11.424], [0.753, 3.939, -11.424], [3.916, 9.567, -10.615], [7.843, 9.568, -10.615], [0.039, 6.04, -10.455], [3.881, 6.04, -10.456], [0.042, 1.934, -10.204], [3.876, 1.933, -10.204], [5.88, 9.767, -9.199], [1.959, 9.728, -9.141], [5.88, 5.919, -9.114], [1.96, 5.994, -8.985], [5.88, 1.952, -8.945], [1.959, 1.984, -8.807], [5.88, 7.861, -7.694], [5.88, 11.683, -7.675], [5.88, 3.974, -7.653], [1.96, 7.896, -7.581], [1.96, 11.668, -7.638], [1.96, 4.018, -7.581], [3.926, -0.028, -6.254], [3.932, 3.941, -6.233], [3.944, 7.853, -6.246], [-0.006, -0.028, -6.254], [-0.012, 3.941, -6.233], [-0.024, 7.853, -6.246], [3.921, 1.96, -4.852], [3.921, 5.881, -4.852], [3.921, 9.802, -4.852], [0.0, 1.96, -4.852], [0.0, 5.881, -4.852], [0.0, 9.802, -4.852], [5.881, 9.802, -3.465], [5.881, 1.96, -3.465], [5.881, 5.881, -3.465], [1.96, 9.802, -3.465], [1.96, 1.96, -3.465], [1.96, 5.881, -3.465], [5.881, 0.0, -2.079], [5.881, 3.921, -2.079], [5.881, 7.841, -2.079], [1.96, 0.0, -2.079], [1.96, 3.921, -2.079], [1.96, 7.841, -2.079], [0.0, 7.841, -0.693], [0.0, 0.0, -0.693], [0.0, 3.921, -0.693], [3.921, 7.841, -0.693], [3.921, 0.0, -0.693], [3.921, 3.921, -0.693], [0.0, 9.802, 0.693], [0.0, 1.96, 0.693], [0.0, 5.881, 0.693], [3.921, 9.802, 0.693], [3.921, 1.96, 0.693], [3.921, 5.881, 0.693], [1.96, 5.881, 2.079], [1.96, 9.802, 2.079], [1.96, 1.96, 2.079], [5.881, 5.881, 2.079], [5.881, 9.802, 2.079], [5.881, 1.96, 2.079], [1.96, 7.841, 3.465], [1.96, 0.0, 3.465], [1.96, 3.921, 3.465], [5.881, 7.841, 3.465], [5.881, 0.0, 3.465], [5.881, 3.921, 3.465], [3.921, 3.921, 4.852], [3.921, 7.841, 4.852], [3.921, 0.0, 4.852], [7.841, 3.921, 4.852], [7.841, 7.841, 4.852], [7.841, 0.0, 4.852], [3.92, 5.894, 6.266], [3.92, 9.778, 6.243], [3.92, 1.974, 6.209], [7.84, 5.894, 6.267], [7.84, 9.778, 6.243], [7.84, 1.974, 6.209], [1.959, 1.99, 7.571], [5.88, 1.99, 7.571], [1.959, 9.752, 7.632], [5.88, 9.752, 7.632], [1.959, 5.912, 7.677], [5.88, 5.912, 7.677], [5.879, 11.774, 8.883], [1.958, 11.774, 8.883], [5.878, 3.92, 9.012], [1.959, 3.92, 9.011], [1.958, 7.843, 9.153], [5.879, 7.843, 9.153], [3.918, 0.023, 10.211], [-0.002, 0.02, 10.213], [-0.002, 3.877, 10.395], [3.918, 3.879, 10.398], [-0.002, 7.855, 10.601], [3.918, 7.857, 10.6], [3.918, 1.875, 11.707], [7.839, 1.875, 11.705], [7.839, 10.008, 11.798], [3.918, 10.012, 11.794], [-0.003, 5.757, 11.965], [3.917, 5.762, 11.968], [1.957, 1.687, 13.063], [5.878, 1.687, 13.063], [1.96, 10.49, 13.127], [5.877, 10.49, 13.127], [1.956, 5.168, 13.379], [5.878, 5.168, 13.379], [7.835, 7.488, 14.402], [3.915, 7.501, 14.389], [1.965, 3.289, 14.806], [5.864, 3.289, 14.806], [1.955, 9.155, 15.105], [5.874, 9.155, 15.105], [1.942, 0.278, 14.984], [5.886, 0.278, 14.984], [1.957, 6.116, 15.685], [5.872, 6.116, 15.685], [7.835, 10.554, 16.342], [3.914, 10.574, 16.329], [7.835, 4.303, 16.303], [3.915, 4.309, 16.336], [1.965, 1.865, 17.266], [1.954, 8.032, 17.603], [5.861, 1.865, 17.265], [5.871, 8.032, 17.603], [3.913, 0.394, 18.444], [3.912, 6.198, 18.235], [7.834, 0.409, 18.42], [7.833, 6.185, 18.214], [3.912, 9.217, 19.034], [3.912, 3.199, 18.865], [7.833, 9.218, 19.034], [7.832, 3.206, 18.827], [1.941, 10.947, 19.775], [1.95, 4.911, 19.625], [5.884, 10.947, 19.775], [5.874, 4.912, 19.625], [3.912, 1.508, 20.957], [3.912, 7.293, 20.834], [7.832, 1.542, 20.932], [7.832, 7.284, 20.808], [1.973, 3.219, 21.705], [1.928, 9.051, 21.612], [5.85, 3.219, 21.705], [5.896, 9.051, 21.612], [1.927, 0.284, 22.372], [1.933, 6.117, 22.249], [5.896, 0.284, 22.373], [5.889, 6.116, 22.248], [3.912, 10.277, 22.961], [3.911, 4.457, 23.117], [7.832, 10.242, 23.097], [7.832, 4.384, 23.1], [1.948, 2.095, 24.322], [1.915, 7.951, 24.204], [5.875, 2.095, 24.323], [5.909, 7.95, 24.204], [3.911, 0.276, 24.951], [3.911, 6.307, 25.019], [7.832, 0.306, 25.005], [7.833, 6.234, 24.938], [3.912, 9.173, 25.498], [3.91, 3.387, 25.685], [7.832, 8.994, 25.825], [7.832, 3.338, 25.749]]}}, {"contact_face": "(010)", "contact_strains_percent": [1.1, -4.0], "area_angstrom2": 76.9, "formula": "Ge40Pd33Si40Sn32", "electron_barrier_eV": 0.74, "hole_barrier_eV": 0.3, "interface_energy_J_per_m2": 0.91, "k_mesh": [4, 4, 1], "largest_force_eV_per_angstrom": 0.039, "relaxation_settled": true, "thickest_mixed_layer_angstrom": 0.0, "contact_atoms": 65, "contact_atoms_over_3.6_angstrom_from_the_semiconductors": 48, "structure_from_the_learned_potential": {"lattice_angstrom": [[3.921, 7.841, 0.0], [-7.841, 3.921, 0.0], [-0.699, 0.238, 38.751]], "species": ["Pd", "Sn", "Sn", "Sn", "Sn", "Pd", "Pd", "Pd", "Sn", "Sn", "Pd", "Pd", "Sn", "Pd", "Sn", "Pd", "Ge", "Ge", "Ge", "Ge", "Ge", "Si", "Si", "Si", "Si", "Si", "Ge", "Ge", "Ge", "Ge", "Ge", "Si", "Si", "Si", "Si", "Si", "Ge", "Ge", "Ge", "Ge", "Ge", "Si", "Si", "Si", "Si", "Si", "Ge", "Ge", "Ge", "Ge", "Ge", "Si", "Si", "Si", "Si", "Si", "Ge", "Ge", "Ge", "Ge", "Ge", "Si", "Si", "Si", "Si", "Si", "Ge", "Ge", "Ge", "Ge", "Ge", "Si", "Si", "Si", "Si", "Si", "Ge", "Ge", "Ge", "Ge", "Ge", "Si", "Si", "Si", "Si", "Si", "Ge", "Ge", "Ge", "Ge", "Ge", "Si", "Si", "Si", "Si", "Si", "Pd", "Pd", "Sn", "Pd", "Sn", "Pd", "Pd", "Sn", "Sn", "Pd", "Pd", "Sn", "Pd", "Sn", "Sn", "Sn", "Pd", "Pd", "Pd", "Pd", "Pd", "Sn", "Sn", "Sn", "Sn", "Sn", "Sn", "Sn", "Sn", "Pd", "Pd", "Pd", "Pd", "Pd", "Pd", "Pd", "Pd", "Sn", "Sn", "Sn", "Sn", "Sn", "Sn", "Sn", "Sn", "Pd", "Pd", "Pd", "Pd"], "cartesian_positions_angstrom": [[-0.017, 5.923, -14.55], [-3.246, 9.461, -14.383], [0.319, 8.742, -14.352], [-5.569, 6.738, -14.242], [-1.272, 3.541, -14.314], [-3.136, 5.691, -14.411], [2.678, 7.582, -14.254], [-5.872, 4.007, -14.153], [1.821, 5.534, -12.61], [-1.516, 6.897, -12.569], [-1.29, 9.602, -12.41], [-3.901, 7.878, -12.23], [-3.876, 4.127, -12.25], [-2.179, 2.007, -12.253], [-7.604, 4.146, -12.053], [-0.498, 4.48, -11.824], [-3.852, 9.722, -10.495], [-0.01, 2.42, -10.51], [-3.95, 6.117, -10.445], [0.055, 8.948, -10.372], [0.016, 6.334, -10.138], [-1.913, 1.896, -9.116], [-1.898, 9.692, -9.079], [-5.915, 5.951, -9.092], [2.073, 5.913, -8.978], [-2.037, 5.911, -8.968], [-5.857, 3.914, -7.745], [-2.012, 3.876, -7.688], [1.939, 3.929, -7.622], [2.048, 7.859, -7.594], [-2.001, 7.84, -7.55], [0.024, 7.844, -6.247], [-3.941, 3.92, -6.269], [-3.96, 7.847, -6.21], [0.073, -0.001, -6.244], [-0.044, 3.918, -6.265], [-3.921, 1.96, -4.852], [-3.921, 5.881, -4.852], [-3.921, 9.802, -4.852], [0.0, 1.96, -4.852], [0.0, 5.881, -4.852], [1.96, 5.881, -3.465], [-1.96, 1.96, -3.465], [-1.96, 5.881, -3.465], [-1.96, 9.802, -3.465], [-5.881, 5.881, -3.465], [1.96, 7.841, -2.079], [-1.96, 3.921, -2.079], [-1.96, 7.841, -2.079], [-5.881, 3.921, -2.079], [1.96, 3.921, -2.079], [-3.921, 7.841, -0.693], [0.0, 0.0, -0.693], [0.0, 3.921, -0.693], [0.0, 7.841, -0.693], [-3.921, 3.921, -0.693], [-3.921, 9.802, 0.693], [0.0, 1.96, 0.693], [0.0, 5.881, 0.693], [-3.921, 1.96, 0.693], [-3.921, 5.881, 0.693], [-1.96, 5.881, 2.079], [-1.96, 9.802, 2.079], [-5.881, 5.881, 2.079], [1.96, 5.881, 2.079], [-1.96, 1.96, 2.079], [-1.96, 7.841, 3.465], [-5.881, 3.921, 3.465], [1.96, 3.921, 3.465], [1.96, 7.841, 3.465], [-1.96, 3.921, 3.465], [0.0, 3.921, 4.852], [0.0, 7.841, 4.852], [-3.921, 3.921, 4.852], [-3.921, 7.841, 4.852], [0.0, 0.0, 4.852], [0.045, 5.885, 6.266], [-4.004, 1.962, 6.25], [-3.872, 5.874, 6.206], [-3.89, 9.799, 6.262], [-0.03, 1.959, 6.234], [-5.846, 5.863, 7.533], [-2.047, 1.969, 7.595], [-1.936, 5.862, 7.636], [2.027, 5.913, 7.676], [-1.995, 9.821, 7.765], [-5.849, 7.79, 8.917], [-2.085, 3.893, 8.994], [2.018, 7.913, 9.057], [-1.946, 7.774, 9.077], [-5.95, 4.038, 9.087], [-0.02, 3.484, 10.179], [-0.035, 0.991, 10.406], [-3.965, 7.587, 10.438], [0.151, 7.338, 10.441], [-4.011, 4.032, 10.516], [-1.814, 7.47, 11.757], [0.371, 5.368, 11.75], [-0.141, 9.634, 11.978], [2.146, 7.841, 11.956], [-3.996, 9.59, 12.169], [-4.06, 5.829, 12.112], [-6.626, 4.152, 12.319], [-6.39, 6.886, 12.529], [-1.914, 4.314, 12.586], [-1.97, 9.709, 14.034], [-2.729, 2.239, 14.265], [1.288, 6.298, 14.231], [-4.734, 8.058, 14.377], [-0.366, 1.094, 14.285], [-4.671, 4.267, 14.334], [-2.297, 6.996, 14.355], [-0.042, 3.936, 14.499], [2.026, 7.9, 16.311], [-3.873, 5.899, 16.38], [-6.56, 4.189, 16.325], [-0.65, 6.161, 16.314], [-3.92, 9.716, 16.293], [-2.023, 3.831, 16.373], [-0.443, 8.963, 16.231], [-6.296, 6.958, 16.422], [-4.641, 4.242, 18.368], [1.28, 6.255, 18.338], [-0.313, 1.138, 18.359], [-2.243, 6.996, 18.345], [-2.778, 2.163, 18.35], [-4.695, 8.078, 18.358], [-2.017, 9.77, 18.319], [-0.077, 3.944, 18.375], [2.031, 7.893, 20.387], [-3.876, 5.899, 20.347], [-6.56, 4.205, 20.388], [-0.656, 6.13, 20.364], [-3.941, 9.736, 20.343], [-1.996, 3.816, 20.391], [-0.436, 8.93, 20.371], [-6.331, 6.971, 20.37], [-4.637, 4.278, 22.414], [1.292, 6.228, 22.368], [-0.292, 1.088, 22.486], [-2.303, 7.058, 22.288], [-2.748, 2.164, 22.391], [-4.739, 8.068, 22.323], [-2.034, 9.829, 22.403], [-0.041, 3.879, 22.438]]}, "structure_relaxed_in_r2scan": {"lattice_angstrom": [[3.921, 7.841, 0.0], [-7.841, 3.921, 0.0], [-0.689, 0.229, 38.697]], "species": ["Pd", "Sn", "Sn", "Sn", "Sn", "Pd", "Pd", "Pd", "Sn", "Sn", "Pd", "Pd", "Sn", "Pd", "Sn", "Pd", "Ge", "Ge", "Ge", "Ge", "Ge", "Si", "Si", "Si", "Si", "Si", "Ge", "Ge", "Ge", "Ge", "Ge", "Si", "Si", "Si", "Si", "Si", "Ge", "Ge", "Ge", "Ge", "Ge", "Si", "Si", "Si", "Si", "Si", "Ge", "Ge", "Ge", "Ge", "Ge", "Si", "Si", "Si", "Si", "Si", "Ge", "Ge", "Ge", "Ge", "Ge", "Si", "Si", "Si", "Si", "Si", "Ge", "Ge", "Ge", "Ge", "Ge", "Si", "Si", "Si", "Si", "Si", "Ge", "Ge", "Ge", "Ge", "Ge", "Si", "Si", "Si", "Si", "Si", "Ge", "Ge", "Ge", "Ge", "Ge", "Si", "Si", "Si", "Si", "Si", "Pd", "Pd", "Sn", "Pd", "Sn", "Pd", "Pd", "Sn", "Sn", "Pd", "Pd", "Sn", "Pd", "Sn", "Sn", "Sn", "Pd", "Pd", "Pd", "Pd", "Pd", "Sn", "Sn", "Sn", "Sn", "Sn", "Sn", "Sn", "Sn", "Pd", "Pd", "Pd", "Pd", "Pd", "Pd", "Pd", "Pd", "Sn", "Sn", "Sn", "Sn", "Sn", "Sn", "Sn", "Sn", "Pd", "Pd", "Pd", "Pd"], "cartesian_positions_angstrom": [[-0.003, 5.927, -14.55], [-3.216, 9.458, -14.39], [0.314, 8.724, -14.37], [-5.605, 6.731, -14.237], [-1.304, 3.584, -14.309], [-3.153, 5.698, -14.385], [2.7, 7.593, -14.277], [-5.902, 4.02, -14.144], [1.864, 5.57, -12.631], [-1.511, 6.886, -12.552], [-1.282, 9.579, -12.423], [-3.918, 7.846, -12.239], [-3.908, 4.104, -12.245], [-2.16, 2.02, -12.299], [-7.642, 4.123, -12.02], [-0.423, 4.482, -11.838], [-3.863, 9.683, -10.474], [-0.028, 2.412, -10.488], [-3.947, 6.082, -10.434], [0.066, 8.955, -10.36], [0.022, 6.347, -10.119], [-1.923, 1.904, -9.076], [-1.894, 9.687, -9.069], [-5.926, 5.961, -9.077], [2.074, 5.899, -8.956], [-2.039, 5.91, -8.95], [-5.861, 3.915, -7.746], [-2.006, 3.882, -7.672], [1.942, 3.922, -7.602], [2.044, 7.855, -7.586], [-2.002, 7.843, -7.543], [0.024, 7.842, -6.243], [-3.942, 3.924, -6.267], [-3.955, 7.847, -6.196], [0.072, -0.004, -6.241], [-0.036, 3.917, -6.254], [-3.921, 1.96, -4.852], [-3.921, 5.881, -4.852], [-3.921, 9.802, -4.852], [0.0, 1.96, -4.852], [0.0, 5.881, -4.852], [1.96, 5.881, -3.465], [-1.96, 1.96, -3.465], [-1.96, 5.881, -3.465], [-1.96, 9.802, -3.465], [-5.881, 5.881, -3.465], [1.96, 7.841, -2.079], [-1.96, 3.921, -2.079], [-1.96, 7.841, -2.079], [-5.881, 3.921, -2.079], [1.96, 3.921, -2.079], [-3.921, 7.841, -0.693], [0.0, 0.0, -0.693], [0.0, 3.921, -0.693], [0.0, 7.841, -0.693], [-3.921, 3.921, -0.693], [-3.921, 9.802, 0.693], [0.0, 1.96, 0.693], [0.0, 5.881, 0.693], [-3.921, 1.96, 0.693], [-3.921, 5.881, 0.693], [-1.96, 5.881, 2.079], [-1.96, 9.802, 2.079], [-5.881, 5.881, 2.079], [1.96, 5.881, 2.079], [-1.96, 1.96, 2.079], [-1.96, 7.841, 3.465], [-5.881, 3.921, 3.465], [1.96, 3.921, 3.465], [1.96, 7.841, 3.465], [-1.96, 3.921, 3.465], [0.0, 3.921, 4.852], [0.0, 7.841, 4.852], [-3.921, 3.921, 4.852], [-3.921, 7.841, 4.852], [0.0, 0.0, 4.852], [0.038, 5.887, 6.262], [-4.0, 1.966, 6.247], [-3.883, 5.875, 6.2], [-3.887, 9.795, 6.258], [-0.028, 1.962, 6.241], [-5.843, 5.872, 7.54], [-2.044, 1.976, 7.585], [-1.941, 5.863, 7.614], [2.024, 5.908, 7.659], [-1.99, 9.836, 7.754], [-5.839, 7.805, 8.93], [-2.091, 3.904, 8.982], [2.032, 7.915, 9.039], [-1.941, 7.773, 9.047], [-5.966, 4.05, 9.096], [-0.034, 3.471, 10.159], [-0.048, 1.001, 10.417], [-3.956, 7.618, 10.444], [0.174, 7.307, 10.418], [-4.004, 4.042, 10.494], [-1.789, 7.506, 11.702], [0.29, 5.339, 11.755], [-0.115, 9.644, 11.966], [2.13, 7.817, 11.998], [-3.965, 9.608, 12.203], [-4.028, 5.838, 12.117], [-6.654, 4.193, 12.365], [-6.369, 6.911, 12.53], [-1.951, 4.248, 12.64], [-1.944, 9.712, 14.071], [-2.757, 2.238, 14.314], [1.297, 6.272, 14.214], [-4.744, 8.07, 14.396], [-0.361, 1.14, 14.33], [-4.697, 4.286, 14.352], [-2.302, 6.999, 14.31], [-0.052, 3.94, 14.521], [2.029, 7.869, 16.292], [-3.854, 5.906, 16.373], [-6.565, 4.197, 16.342], [-0.648, 6.182, 16.286], [-3.925, 9.714, 16.306], [-2.021, 3.852, 16.382], [-0.439, 8.947, 16.247], [-6.284, 6.971, 16.418], [-4.637, 4.243, 18.342], [1.27, 6.246, 18.31], [-0.318, 1.136, 18.333], [-2.24, 7.013, 18.319], [-2.781, 2.177, 18.351], [-4.71, 8.089, 18.373], [-2.015, 9.768, 18.317], [-0.084, 3.921, 18.37], [2.047, 7.882, 20.341], [-3.861, 5.892, 20.309], [-6.559, 4.209, 20.353], [-0.643, 6.166, 20.332], [-3.941, 9.736, 20.34], [-1.993, 3.836, 20.371], [-0.419, 8.933, 20.348], [-6.329, 6.956, 20.36], [-4.642, 4.289, 22.377], [1.299, 6.218, 22.324], [-0.296, 1.1, 22.436], [-2.315, 7.03, 22.266], [-2.75, 2.197, 22.36], [-4.75, 8.054, 22.304], [-2.018, 9.814, 22.335], [-0.039, 3.869, 22.4]]}}], "notes_on_the_results": {"notes": ["the search could add or remove atoms at the chemical potentials given, as if from a reservoir, and the interface energy includes what that gained; had the two crystals been their only source, with pure elements left over, the same cells would give 0.97 J/m², or less if those elements reacted in turn"]}, "run_times": ["structure search with the learned potential PET-MAD, 3 runs (145 to 187 atoms): 671 to 913 s each on 16 vCPUs (AMD EPYC).", "r²SCAN relaxation in our DFT code, 3 runs (145 to 187 atoms): 161 to 453 s each on 16 vCPUs (AMD EPYC).", "r²SCAN single point in our DFT code (166 atoms): 697 s on 16 vCPUs (AMD EPYC).", "r²SCAN single point in our DFT code (187 atoms): 143 s on 60 vCPUs (Intel Xeon).", "r²SCAN single point in our DFT code (145 atoms): 303 s on 16 vCPUs (AMD EPYC)."]}